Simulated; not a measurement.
{"formula": "C8H11Cl2N3O4", "space_group": "P-1", "property": "electric field gradients and quadrupole couplings", "method": {"name": "r²SCAN+rVV10", "program": "dft", "known_error": "In our tests on 74 crystals, 83 quadrupole couplings of various elements lay typically 10% from the measured ones, and within 25% four times in five, though small ones can be far off."}, "notes": ["The gradients are for atoms at rest. Vzz is the tensor's principal value of largest size. A coupling is the size of eQVzz/h, for the isotope's tabulated quadrupole moment Q (Stone, IAEA, INDC(NDS)-0833, 2021). A site's number counts its element's sites in the structure's order.", "Our tests had no ²H, and no ¹⁴N in a molecule. Where water or a CH₃, NH₃ or NH₄ group turns, a measured coupling is an average, and can be far smaller.", "The remaining notes are on the crystal's structure and ground state.", "In a crystal of molecules, the gap in r²SCAN+rVV10 was typically 35 to 45% narrower than by G₀W₀ in our tests."], "caution": "Some of these results are doubtful; see the notes after them.", "values": {"sites": {"C1": {"Vzz_1e21_V_per_m2": -2.77, "asymmetry": 0.26}, "C2": {"Vzz_1e21_V_per_m2": 2.34, "asymmetry": 0.8}, "C3": {"Vzz_1e21_V_per_m2": 5.26, "asymmetry": 0.05}, "C4": {"Vzz_1e21_V_per_m2": -3.12, "asymmetry": 0.73}, "C5": {"Vzz_1e21_V_per_m2": 0.4, "asymmetry": 0.51}, "C6": {"Vzz_1e21_V_per_m2": -4.94, "asymmetry": 0.67}, "C7": {"Vzz_1e21_V_per_m2": 5.19, "asymmetry": 0.02}, "C8": {"Vzz_1e21_V_per_m2": 3.35, "asymmetry": 0.04}, "H1": {"Vzz_1e21_V_per_m2": 2.83, "asymmetry": 0.09, "isotope": "2H", "quadrupole_coupling_size_MHz": 0.195, "highest_NQR_line_MHz": 0.151}, "H2": {"Vzz_1e21_V_per_m2": 2.67, "asymmetry": 0.09, "isotope": "2H", "quadrupole_coupling_size_MHz": 0.185, "highest_NQR_line_MHz": 0.142}, "H3": {"Vzz_1e21_V_per_m2": 1.86, "asymmetry": 0.29, "isotope": "2H", "quadrupole_coupling_size_MHz": 0.128, "highest_NQR_line_MHz": 0.105}, "H4": {"Vzz_1e21_V_per_m2": 2.65, "asymmetry": 0.09, "isotope": "2H", "quadrupole_coupling_size_MHz": 0.183, "highest_NQR_line_MHz": 0.142}, "H5": {"Vzz_1e21_V_per_m2": 2.77, "asymmetry": 0.1, "isotope": "2H", "quadrupole_coupling_size_MHz": 0.191, "highest_NQR_line_MHz": 0.148}, "H6": {"Vzz_1e21_V_per_m2": 3.18, "asymmetry": 0.16, "isotope": "2H", "quadrupole_coupling_size_MHz": 0.22, "highest_NQR_line_MHz": 0.174}, "H7": {"Vzz_1e21_V_per_m2": 2.76, "asymmetry": 0.1, "isotope": "2H", "quadrupole_coupling_size_MHz": 0.191, "highest_NQR_line_MHz": 0.148}, "H8": {"Vzz_1e21_V_per_m2": 2.95, "asymmetry": 0.11, "isotope": "2H", "quadrupole_coupling_size_MHz": 0.204, "highest_NQR_line_MHz": 0.159}, "H9": {"Vzz_1e21_V_per_m2": 2.58, "asymmetry": 0.02, "isotope": "2H", "quadrupole_coupling_size_MHz": 0.178, "highest_NQR_line_MHz": 0.135}, "H10": {"Vzz_1e21_V_per_m2": 2.74, "asymmetry": 0.23, "isotope": "2H", "quadrupole_coupling_size_MHz": 0.189, "highest_NQR_line_MHz": 0.153}, "H11": {"Vzz_1e21_V_per_m2": 2.86, "asymmetry": 0.09, "isotope": "2H", "quadrupole_coupling_size_MHz": 0.198, "highest_NQR_line_MHz": 0.153}, "O1": {"Vzz_1e21_V_per_m2": 16.6, "asymmetry": 0.57, "isotope": "17O", "quadrupole_coupling_size_MHz": 10.3, "highest_NQR_line_MHz": 2.92}, "O2": {"Vzz_1e21_V_per_m2": 16.2, "asymmetry": 0.45, "isotope": "17O", "quadrupole_coupling_size_MHz": 10.1, "highest_NQR_line_MHz": 2.91}, "O3": {"Vzz_1e21_V_per_m2": -12.1, "asymmetry": 0.6, "isotope": "17O", "quadrupole_coupling_size_MHz": 7.5, "highest_NQR_line_MHz": 2.12}, "O4": {"Vzz_1e21_V_per_m2": -12.3, "asymmetry": 0.54, "isotope": "17O", "quadrupole_coupling_size_MHz": 7.62, "highest_NQR_line_MHz": 2.17}, "N1": {"Vzz_1e21_V_per_m2": -6.98, "asymmetry": 0.65, "isotope": "14N", "quadrupole_coupling_size_MHz": 3.45, "highest_NQR_line_MHz": 3.15}, "N2": {"Vzz_1e21_V_per_m2": -5.66, "asymmetry": 0.71, "isotope": "14N", "quadrupole_coupling_size_MHz": 2.8, "highest_NQR_line_MHz": 2.59}, "N3": {"Vzz_1e21_V_per_m2": -6.45, "asymmetry": 0.51, "isotope": "14N", "quadrupole_coupling_size_MHz": 3.19, "highest_NQR_line_MHz": 2.8}, "Cl1": {"Vzz_1e21_V_per_m2": 36.3, "asymmetry": 0.09, "Vzz_axis": "towards a neighbouring C", "isotope": "35Cl", "quadrupole_coupling_size_MHz": 71.6, "highest_NQR_line_MHz": 35.9}, "Cl2": {"Vzz_1e21_V_per_m2": 36.2, "asymmetry": 0.08, "Vzz_axis": "towards a neighbouring C", "isotope": "35Cl", "quadrupole_coupling_size_MHz": 71.4, "highest_NQR_line_MHz": 35.8}}}, "structure": {"cell": {"a": 6.636, "b": 8.526, "c": 10.945, "alpha": 67.42, "beta": 87.95, "gamma": 87.43}, "sites": [["C", "2i", 0.0148, -0.0063, 0.1818], ["C", "2i", 0.1229, 0.7444, 0.9636], ["C", "2i", 0.1225, 0.7253, 0.334], ["C", "2i", 0.1931, 0.1738, 0.9954], ["C", "2i", 0.1898, 0.0203, 0.1071], ["C", "2i", 0.2848, 0.1922, 0.4092], ["C", "2i", 0.3657, 0.3576, 0.8056], ["C", "2i", 0.4172, 0.1964, 0.2892], ["H", "2i", 0.0598, 0.6318, 0.424], ["H", "2i", 0.145, 0.6711, 0.2588], ["H", "2i", 0.2691, 0.9075, 0.7906], ["H", "2i", 0.2629, 0.7708, 0.3556], ["H", "2i", 0.2598, 0.3548, 0.7328], ["H", "2i", 0.2679, 0.5229, 0.0732], ["H", "2i", 0.3303, 0.4659, 0.8327], ["H", "2i", 0.3189, 0.9334, 0.1304], ["H", "2i", 0.2938, 0.0698, 0.4915], ["H", "2i", 0.4068, 0.6596, 0.9353], ["H", "2i", 0.5192, 0.3629, 0.7673], ["O", "2i", 0.0272, 0.1386, 0.7091], ["O", "2i", 0.3598, 0.2012, 0.9208], ["O", "2i", 0.3866, 0.3138, 0.1798], ["O", "2i", 0.4505, 0.921, 0.6836], ["N", "2i", 0.0433, 0.2886, 0.9596], ["N", "2i", 0.1405, 0.8901, 0.8543], ["N", "2i", 0.2784, 0.6351, 0.9941], ["Cl", "2i", 0.0272, 0.2447, 0.3671], ["Cl", "2i", 0.3866, 0.341, 0.4691]], "relaxed_in": "r²SCAN+rVV10", "starting_structure": "a measured one from the Crystallography Open Database"}, "ground_state": {"method": "r²SCAN+rVV10", "program": "dft", "energy_above_hull_meV_per_atom": 266, "magnetic_order": "none"}, "notes_on_the_results": {"notes": ["By Löwdin's projections, Cl1's p orbital along the axis of Vzz holds 1.27 electrons, and the two across it 1.95 each on average; Cl2's p orbital along the axis of Vzz holds 1.28 electrons, and the two across it 1.95 each on average. These counts move charge from anions to cations, so they compare only between sites with like neighbours, and to about 0.03 electron. In our tests such counts followed large changes of a gradient, but not always those of about 10%.", "Where the asymmetry is near 1, Vzz's sign and axis say little.", "The remaining notes are on the crystal's structure and ground state.", "Its volume ends 7% smaller than in the measured structure from which it began. The calculation leaves out thermal and zero-point expansion."]}, "run_times": {"this_property": ["r²SCAN+rVV10 single point with electric field gradients (56 atoms, 72 k-points): 37 s on 16 vCPUs (Intel Xeon).", "r²SCAN+rVV10 single point (56 atoms, 72 k-points): 29 s on 16 vCPUs (AMD EPYC).", "Together these used 18 vCPU-minutes."]}}